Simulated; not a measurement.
{"formula": "K", "space_group": "Im-3m", "property": "relaxed structure and ground state", "method": {"name": "rev-vdW-DF2", "program": "VASP 6.6.1", "in_general": "The crystal is relaxed with density functional theory in VASP, a plane-wave PAW code, using rev-vdW-DF2, a nonlocal van der Waals functional, with spin. DFT starts from a learned potential's guess (PET-MAD or PET-OMat) where that lies near the starting structure, and from the starting structure too where the guess goes far. A few collinear magnetic orders are tried wherever a moment survives, and the relaxation keeps the starting symmetry unless such an order lowers it. All this is at 0 K, for perfectly ordered crystals, without zero-point energy, spin–orbit coupling or a Hubbard U. VASP gives the energies, forces and stresses, and our own optimiser moves the atoms and the cell, with the stress corrected for the finite cutoff."}, "values": {"volume_Å3_per_atom": 70.29, "density_g_per_cm3": 0.92, "formation_energy_eV_per_atom": 0.0, "band_gap_eV": 0.0, "magnetic_order": "none"}, "structure": {"cell": {"a": 5.2}, "sites": [["K", "2a", 0, 0, 0]], "relaxed_in": "rev-vdW-DF2", "starting_structure": "a measured one from the Crystallography Open Database", "before_relaxation": {"space_group": "Im-3m", "cell": {"a": 5.247}, "sites": [["K", "2a", 0, 0, 0]]}}, "measured": ["Measured at 78 K: a = 5.247 Å (Barrett, Acta Crystallographica, 1956; COD 9011007). The relaxed volume is 2.7% smaller."], "notes_on_the_results": {"notes": ["Relaxed K: space group Im-3m, 1 atom in the primitive cell, 70.29 Å³ per atom, 0.92 g/cm³", "Neighbours: K has 8 K at 4.50 Å [cube].", "Formation energy: 0.000 eV per atom, from bcc K (space group Im-3m).", "Magnetism: no moments survive from a start with parallel spins. The first, coarse run had moments, which died in the relaxation.", "Band gap (rev-vdW-DF2): none, so it is a metal. The density of states at the Fermi level, averaged over about 0.1 eV, is 0.75 per eV per atom."]}, "run_times": {"this_calculation": ["VASP, rev-vdW-DF2 single point (1 atom, 4×4×4 k-mesh, spin-polarised, light settings): 10 s on 16 vCPUs (AMD EPYC).", "The learned potential PET-OMat, finite-difference Hessian to precondition DFT's relaxation, 3 runs (1 atom): 8 to 9 s each on 4 vCPUs, summing to 26 s.", "VASP, rev-vdW-DF2 relaxation, 3 runs (1 atom): from 32 s (12×12×12 k-mesh, 3 steps) to 58 s (9×9×9 k-mesh, spin-polarised, 4 steps) on 16 vCPUs, summing to 2.3 min.", "VASP, rev-vdW-DF2 single point with band energies (1 atom, 9×9×9 k-mesh, bands at 72 k-points): 16 s on 16 vCPUs (AMD EPYC).", "Together these used 46 vCPU-minutes."]}}